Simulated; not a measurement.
{"formula": "Ba3Pd2Bi4", "space_group": "C2/m", "property": "relaxed structure and formation energy", "method": {"name": "r²SCAN+rVV10", "program": "our DFT code"}, "notes": ["A learned potential took the relaxation's first steps, and DFT finished it. No distortion of lower symmetry was looked for, except any that an order of spins or orbitals brings, so the crystal may be unstable against one.", "The values with spin–orbit coupling rest on a further run, with no atom moved. All the others leave it out. In our tests on six compounds, our DFT code and VASP differed by 0.01 eV per atom on average in the coupling's effect on the formation energy.", "The hull is built from a list of measured and predicted phases of these elements, in the same method. Most of those were relaxed by a learned potential and then loosely by DFT, which in a few left the potential's cell as it was.", "In our tests the cohesive energies of 22 transition metals missed by 0.4 eV per atom on average, and a compound carries its elements' errors in proportion.", "Without spin–orbit coupling, which lowers free atoms of Tl, Pb, Bi and Po, the cohesive energy is too high.", "The states at the Fermi level are averaged over about 0.1 eV.", "A label such as Ba1 counts that element's sites, in the structure's order.", "The formation energy is relative to bcc Ba, fcc Pd (ferromagnetic in r²SCAN+rVV10, unlike the real metal; the moments lower that metal by about 10 meV per Pd atom) and rhombohedral Bi.", "Our list of phases has no other structure of this formula, so none was compared."], "values": {"formation_energy_eV_per_atom": -0.853, "energy_above_hull_meV_per_atom": 31, "cohesive_energy_eV_per_atom": 3.71, "band_gap_eV": 0.0, "states_at_fermi_level_per_eV_per_atom": 0.19, "unenhanced_sommerfeld_coefficient_mJ_per_K2_per_mol_of_atoms": 0.46, "density_g_per_cm3": 8.06, "volume_Å3_per_atom": 33.42, "magnetic_order": "none", "formation_energy_with_spin_orbit_eV_per_atom": -0.839, "band_gap_with_spin_orbit_eV": 0.0, "states_at_fermi_level_with_spin_orbit_per_eV_per_atom": 0.16, "dimensions_of_bonding": 3, "is_polar": false, "nearest_neighbours_Å": {"Pd–Bi": 2.68, "Ba–Pd": 3.26, "Ba–Bi": 3.58}, "neighbours": {"Ba1": "8 Bi (2 at 3.65 and 6 at 3.81 Å) and 4 Pd at 3.67 Å", "Ba2": "2 Pd at 3.26 and 3.58 Å and 8 Bi at 3.58 to 3.99 Å", "Pd": "3 Bi (1 at 2.68 and 2 at 2.70 Å) and 4 Ba (1 at 3.26, 1 at 3.58 and 2 at 3.67 Å)", "Bi1": "2 Pd at 2.70 Å (134° apart), 1 Bi at 3.16 Å and 6 Ba at 3.58 to 3.87 Å", "Bi2": "1 Pd at 2.68 Å, 2 Bi at 3.12 Å and 6 Ba (2 at 3.66, 3 at 3.81 and 1 at 3.99 Å)"}, "lowest_mixture_of_other_formulas": [{"formula": "BaPd2Bi2", "space_group": "P2_1/m", "share_of_atoms": 0.463, "formation_energy_eV_per_atom": -0.706, "structure_is_from": "the Materials Project"}, {"formula": "Ba11Bi10", "space_group": "Immm", "share_of_atoms": 0.389, "formation_energy_eV_per_atom": -1.142, "structure_is_by_analogy": true}, {"formula": "BaPdBi2", "space_group": "Cmcm", "share_of_atoms": 0.148, "formation_energy_eV_per_atom": -0.762, "structure_is_by_analogy": true}], "energy_above_that_mixture_meV_per_atom": 31}, "structure": {"cell": {"a": 12.981, "b": 4.968, "c": 9.43, "beta": 98.44}, "sites": [["Ba", "2a", 0, 0, 0], ["Ba", "4i", 0.3479, 0, 0.3399], ["Pd", "4i", 0.4116, 0, 0.7221], ["Bi", "4i", 0.0792, 0, 0.388], ["Bi", "4i", 0.2775, 0, 0.9131]], "relaxed_in": "r²SCAN+rVV10", "before_relaxation": {"source": "a calculated one from the Alexandria database", "space_group": "C2/m", "cell": {"a": 13.263, "b": 5.021, "c": 9.555, "beta": 98.11}, "sites": [["Ba", "2a", 0, 0, 0], ["Ba", "4i", 0.3482, 0, 0.3412], ["Pd", "4i", 0.4124, 0, 0.7241], ["Bi", "4i", 0.0792, 0, 0.3872], ["Bi", "4i", 0.2766, 0, 0.9123]]}}, "notes_on_the_results": {"notes": ["The relaxed crystal is itself among the listed phases, one from Alexandria.", "No moments survive from a start with parallel spins.", "It has no gap, as the valence and conduction bands overlap, by at least 0.49 eV.", "With spin–orbit coupling it has no gap, as the valence and conduction bands overlap by at least 0.15 eV. Without it there is none, as they overlap by at least 0.49 eV. The two overlaps come from different k-points, so a change in them needn't all be the coupling's."], "on_the_method": {"known_error": "On compounds with a large volume per atom in our tests, it missed measured formation enthalpies by 0.06 eV per atom and volumes by 1.7% on average. Its competing phases and elements may have used any of our builds. Put on one zero, their energies agreed within 0.13 meV per atom in nine of ten, but about one magnetic run in fifty ended in another state."}}, "run_times": {"relaxation_and_ground_state": ["The learned potential PET-MAD, first guess at the structure, which DFT may not use (9 atoms): 15 s on 4 vCPUs (Intel Xeon).", "Our DFT code, r²SCAN+rVV10 single point, 2 runs (9 atoms): 14 s (120 k-points, light settings) and 16 s (30 k-points, spin-polarised) on 4 vCPUs.", "Our DFT code, r²SCAN+rVV10 single point, 2 runs (9 atoms): 8 s (120 k-points, spin-polarised, light settings) and 12 s (300 k-points) on 16 vCPUs (AMD EPYC).", "Our DFT code, r²SCAN+rVV10 relaxation (9 atoms, 162 k-points, 6 steps): 18 s on 16 vCPUs (AMD EPYC).", "Our DFT code, r²SCAN+rVV10 single point with band energies, 3 runs (9 atoms, 162 k-points): from 9 s (bands at 13 k-points) to 18 s (bands at 236 k-points) on 16 vCPUs (AMD EPYC), summing to 37 s.", "Our DFT code, r²SCAN+rVV10 single point with density of states (9 atoms, 60 k-points, 480-point k-mesh for the density of states): 16 s on 16 vCPUs (AMD EPYC).", "Our DFT code, r²SCAN+rVV10+SOC single point with density of states (9 atoms, 60 k-points, 480-point k-mesh for the density of states): 2.7 min on 16 vCPUs (AMD EPYC).", "Our DFT code, r²SCAN+rVV10+SOC single point with band energies (9 atoms, 60 k-points, bands at 13 k-points): 15 s on 16 vCPUs (AMD EPYC).", "Together these used 75 vCPU-minutes."]}}